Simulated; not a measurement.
{"formula": "Eu2Cr2O7", "space_group": "C2/m", "property": "orbital make-up of the electronic states", "method": {"name": "r²SCAN+U (U = 1 eV on Cr), with Löwdin's projections of the states", "program": "our DFT code", "known_error": "In our tests on eleven compounds of Cr to Ni, VASP's U, which acts on other orbitals than our DFT code's, gave the d states 1 to 9 points more of the valence edge, in one made the lowest empty state another band's, and moved the d states' centre up by up to 0.4 eV and the anion's p down by up to 0.6 in the five where those were compared, while another choice of orbitals often changes a share by 10 to 60% of itself."}, "notes": ["Our DFT code projects the states on free atoms' orbitals, made orthogonal by Löwdin's method, and our own script averages over energy, so counts and shares are approximate.", "A shell's centre is the mean energy of the middle 80% of its filled states, over all its element's atoms, and its marks are the means around their 10% and 90% points. Its count includes its share of the bonds, so a formally empty shell has one too.", "What a shell has below the lowest energy that is counted, as in the 2s bands of N, O and F, is left out, so its count can be short.", "Energies are from the Fermi level, and states are counted down to −12 eV. A shell may have gaps between its marks, so its centre is a mean and needn't be a level. Weight in a distant band can pull a mark far out, and the centre too.", "The U lowers the filled states of the shell that it acts on and raises the empty ones, so these figures depend on its size.", "Densities of states are of both spins, and are converged to about 5%, except beside narrow peaks and in dips. Those at the Fermi level are averaged over about 0.1 eV, so beside a steep edge they take in its tail.", "The rest of the states lies in shells that aren't named, such as most elements' outer s, or in no orbital, as between the atoms. Most metals' empty p shells aren't projected on, so their neighbours' counts and shares take in part of that weight.", "The d shell of Eu is wide enough to take in part of the neighbours' states, so its weight in the filled states and at the Fermi level can be too high.", "These states are calculated without spin–orbit coupling, which would split Eu 4f.", "The remaining notes are on the crystal's structure and ground state.", "r²SCAN can make the volume of a compound of divalent Eu 5% too small. It also binds trivalent Eu too weakly, by about 0.6 eV for each Eu atom beyond its usual error, in our test against measurement.", "r²SCAN+U can choose the wrong magnetic order, or give one to a crystal that really has none."], "caution": "The crystal's structure or ground state is in some doubt; see the notes after the results.", "values": {"filled_shells": {"Eu 5d": {"electrons_per_atom": 1.0, "centre_eV": -4.45, "lower_mark_eV": -5.6, "upper_mark_eV": -2.0}, "Eu 4f": {"electrons_per_atom": 6.4, "centre_eV": -0.79, "lower_mark_eV": -1.4, "upper_mark_eV": -0.3}, "Cr 3d": {"electrons_per_atom": 3.9, "centre_eV": -4.45, "lower_mark_eV": -6.0, "upper_mark_eV": -0.6}, "O 2p": {"electrons_per_atom": 4.8, "centre_eV": -4.1, "lower_mark_eV": -5.7, "upper_mark_eV": -2.4}}, "states_at_the_fermi_level_per_eV_per_atom": 0.84, "mean_states_per_eV_per_atom_in_ranges_from_the_fermi_level": {"−1.5 to 0 eV": 0.97, "−0.3 to 0 eV": 0.6, "0 to 0.3 eV": 0.54, "0 to 1.5 eV": 0.18}, "shares_at_the_fermi_level_percent": {"Eu 4f": 60, "O 2p": 19, "Cr 3d": 17, "Eu 5d": 2, "the rest": 3}, "states_at_the_fermi_level_per_eV_per_atom_of_its_element": {"Eu 5d": 0.081, "Eu 4f": 2.77, "Cr 3d": 0.78, "O 2p": 0.25}}, "structure": {"cell": {"a": 7.256, "b": 9.51, "c": 4.947, "beta": 102.26}, "sites": [["Eu", "4g", 0, 0.3052, 0], ["Cr", "4i", 0.2232, 0, 0.4098], ["O", "2c", 0, 0, 0.5], ["O", "4i", 0.3875, 0, 0.7195], ["O", "8j", 0.2378, 0.1502, 0.2175]], "relaxed_in": "r²SCAN+U (U = 1 eV on Cr)", "starting_structure": "a calculated one from the Alexandria database"}, "ground_state": {"method": "r²SCAN+U", "program": "our DFT code", "energy_above_hull_meV_per_atom": 125, "magnetic_order": "ferromagnetic"}, "notes_on_the_results": {"notes": ["Within 1.5 eV of the Fermi level the density of states, per eV and atom and averaged over about 0.1 eV, is highest (2.00) at −0.65 eV. It stays above half of that from −0.78 to −0.43 eV. Unaveraged, it is under 0.002, as in a gap or a very light band, from about +0.38 to +1.03 eV.", "The remaining notes are on the crystal's structure and ground state.", "Another structure of this formula, one built by analogy in space group I4_1/a, lies 55 meV per atom below the crystal.", "Its Eu has a moment of about 6 μB, which marks it as trivalent, or nearly so. The real trivalent ion has no moment in its ground state, since its orbital moment, which is left out here, cancels its spin. r²SCAN+U also puts its one empty majority-spin 4f level at or just above the Fermi level, which closes any real gap or makes it far too narrow.", "The electrons with a U may settle in several states, and this is the lowest that a search found in this cell.", "r²SCAN puts europium's filled 4f states too high, which often closes a gap, and then makes its magnetic order unreliable. In that functional the crystal's electrons nearly fill whole bands, so the real one may well be a semiconductor."]}, "run_times": {"this_property": ["Our DFT code, r²SCAN+U single point with density of states (11 atoms, 288 k-points, 2,016-point k-mesh for the density of states, spin-polarised): 1.8 min on 16 vCPUs (Intel Xeon)."]}}